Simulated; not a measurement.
{"formula": "K2ReN3", "space_group": "Cmcm", "property": "spin–orbit splittings at the band edges", "method": {"name": "r²SCAN with spin–orbit coupling", "program": "dft", "known_error": "In our tests on 11 semiconductors with no atom heavier than tellurium, r²SCAN's split-off energies were typically 5% under the measured ones (in Carrier and Wei, arXiv:cond-mat/0403409), while its gaps are usually too narrow, and its spin splittings have had only one test against measurement (Sakano et al., arXiv:1205.3005)."}, "notes": ["The bands, and so the gap, were made self-consistent with spin–orbit coupling, with no atom moved.", "The crystal has an inversion, which with time reversal keeps every level twofold, so no band's spins are split.", "Coordinates of k are in the reciprocal axes of the conventional cell."], "caution": "The crystal's structure or ground state is in some doubt; see the notes after the results.", "structure": {"cell": {"a": 11.856, "b": 6.852, "c": 6.022}, "sites": [["K", "8g", 0.1533, 0.2965, 0.25], ["Re", "4c", 0, 0.8384, 0.25], ["N", "4a", 0, 0, 0], ["N", "8g", 0.1212, 0.6917, 0.25]], "relaxed_in": "r²SCAN", "starting_structure": "a calculated one from the Alexandria database"}, "values": {"r²SCAN_gap_without_the_coupling_eV": 0.79, "r²SCAN_gap_with_the_coupling_eV": 0.77, "valence_top_at": "near k = (0, 0.5, 0)", "conduction_bottom_at": "zone-boundary point k = (1, 0, 0)", "valence_spin_splitting_meV": 0, "valence_spin_splitting_coefficient_α_eV_Å": 0, "conduction_spin_splitting_meV": 0, "conduction_spin_splitting_coefficient_α_eV_Å": 0}, "ground_state": {"method": "r²SCAN", "program": "dft", "energy_above_hull_meV_per_atom": 48, "magnetic_order": "none"}, "notes_on_the_results": {"notes": ["Without the coupling, neither edge is a threefold level that lies clear of the other bands, so no split-off energy is given.", "The remaining notes are on the crystal's structure and ground state.", "The crystal's relaxation began in space group Cmc2_1 with 12 atoms in the primitive cell, and ended within 0.03 Å of the higher symmetry of space group Cmcm.", "The crystal lies 48 meV per atom above another structure of this formula, one built by analogy with a form of Ba₂ReN₃, in space group Cmce.", "At its size, the gap in r²SCAN is typically 20 to 40% too narrow, by our tests, and can be under half the real one."]}, "run_times": {"this_property": ["r²SCAN+SOC single point with band energies (12 atoms, 72 k-points, with a search for the band edges over many further k-points): 23 s on 16 vCPUs (AMD EPYC)."]}}